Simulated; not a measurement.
{"formula": "HfPd2", "space_group": "Cmcm", "property": "optical response and colour of a metal", "method": {"name": "r²SCAN", "program": "dft", "known_error": "In our tests on 21 metals, its reflectance near 633 nm missed the measured one by 4 percentage points in the median, but by 19 to 28 in copper, TiN and AuAl₂, and in an earlier test by 38 in VN."}, "notes": ["The spectrum is that of independent particles, without local fields or spin–orbit coupling. The free electrons' damping isn't calculated, but taken as 0.1 eV. The transitions between bands are smeared by 0.1 eV, and their lifetimes, which would smooth peaks and dips, are left out.", "A reflectance is a flat surface's at normal incidence, and the colour is that of its mirror reflection in daylight. They and ε are means over polarisations. The film is free-standing and has that mean ε, and the sunlight is AM1.5G. The sphere is far smaller than the wavelength, and a value for a range is a mean over photon energy. The dip is the lowest clear local minimum from 390 to 750 nm, and its place is only rough.", "The lowest plasmon is taken as the first energy at which ε₁ rises through zero with an ε₂ under 2, or under 5 if that zero is sharp. The strongest peak of energy loss can lie far higher. Over 8 eV ε₁ often grazes zero, so the plasmon can be many eV wide, and another zero could have counted. Its energy hasn't been tested against measurement."], "structure": {"cell": {"a": 3.646, "b": 13.113, "c": 4.196}, "sites": [["Hf", "4c", 0, 0.1017, 0.25], ["Pd", "4c", 0, 0.4285, 0.25], ["Pd", "4c", 0, 0.7559, 0.25]], "relaxed_in": "r²SCAN", "starting_structure": "a calculated one from the Alexandria database"}, "values": {"unscreened_plasma_energy_of_free_electrons_eV": 3.81, "least_unscreened_plasma_energy_over_polarisations_eV": 2.16, "polarisation_of_plasmon_and_onset": "along a", "lowest_plasmon_eV": 11.29, "interband_onset_eV": null, "reflectance_percent": {"450 nm": 43, "550 nm": 47, "633 nm": 47, "650 nm": 48}, "permittivity_at_633_nm": {"ε1": 6.6, "ε2": 18}, "dip_in_reflectance": {"wavelength_nm": 440, "reflectance_percent": 43}, "interband_ε2": {"0.5 eV": 48, "0.75 eV": 31, "1 eV": 19, "1.25 eV": 13, "1.5 eV": 14, "2 eV": 17, "3 eV": 14, "5 eV": 14}, "colour_CIELAB": {"L*": 74, "a*": 1, "b*": 3, "C*": 3}, "sunlight_absorbed_by_an_opaque_piece_percent": 50, "daylight_through_a_10_nm_film_percent": 27, "width_of_hyperbolic_range_eV": 0.0, "absorption_of_a_small_sphere_in_water_um2_per_um3": {"400 to 700 nm": 12, "700 to 1350 nm": 6.4}, "mean_interband_ε2_from_800_to_2500_nm": 23}, "ground_state": {"method": "r²SCAN", "program": "dft", "energy_above_hull_meV_per_atom": 14, "magnetic_order": "none"}, "notes_on_the_results": {"notes": ["The free electrons' plasma energy is 3.81 eV (4.6 along a, 2.2 along b and 4.2 along c). The plasmon is given for light polarised along a, where the crystal conducts best. That polarisation's ε₁ first rises through zero at 1.40 eV, but with an ε₂ of 12 that is too damped to count as a plasmon. The lowest zero that is sharp, or has little loss, is the plasmon at 11.29 eV.", "Up to 8 eV, the mean ε₂ of the transitions between bands has a local peak of 21 at 1.8 eV. For light polarised along a, the ε₂ of the transitions between bands is already over 1 at 0.3 eV, the lowest energy that is looked at, so no onset is given. A clear window, in which it stays under 1 just above the plasmon, is looked for only where the plasmon lies under 5 eV.", "At 633 nm, depending on the polarisation, it reflects 42% along a, 50% along b and 49% along c, a contrast of 8 points.", "Between 0.5 and 5 eV, a small sphere of it in water absorbs with its most prominent peak at 1.31 eV, where its cross-section for each volume is 7.5 μm² per μm³ and ε is −3.6 + 12i for the polarisation that absorbs most. By 5 eV that cross-section has risen further, to 37. The sphere's plasmon needs ε₁ near −3.5 and a small ε₂.", "From 4.26 eV to 5.12 eV, ε₁ is negative for one polarisation and positive for another, and that is the widest of several such stretches. But to count as hyperbolic it has to be larger in size than ε₂ in both, and no such range is 0.05 eV wide. Within that stretch it comes nearest at 4.78 eV, where ε is 3.5 + 14i along a, 1.3 + 15i along b and −3.2 + 13i along c."]}, "run_times": {"this_property": ["r²SCAN single point with independent-particle optics (6 atoms, 576 k-points, 125 bands, k·p interpolation between the k-points): 1.8 min on 4 vCPUs (AMD EPYC)."]}}